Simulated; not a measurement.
{"material": "amorphous Nb₀.₆La₀.₄O₂.₁ on GaN", "family": "amorphous insulators on GaN and silicon carbide", "design": {"channel": "GaN", "host": "Nb", "guest": "La", "share": 0.4, "nitrogen": 0}, "what": "one periodic stack of amorphous Nb₀.₆La₀.₄O₂.₁ and GaN(0001), with two interfaces", "formula": "Ga120La13Nb19H18N120O76", "method": "Quenched from the melt with the learned potential PET-MAD, and partly relaxed in r²SCAN with the channel's inner planes held. The barriers use this stack's line-up, HSE06 edges for the channel, and dielectric-dependent PBE0 edges for the vibrating glass. The channel is two mirrored halves, whose backs are capped with hydrogen and face each other across a gap.", "check_against_measurements": {"summary": "Barriers for holes were compared with 18 photoemission values from three groups, mostly of simple oxides on GaN. A change of insulator within one group's values was 0.63 eV off, against 1.03 eV for predicting no change, but among the metal oxides alone it was hardly better than predicting no change. Barriers for electrons failed the same check (1.6 eV off, no better than no change), and oxynitrides, the interface's own dipole and the other properties are unchecked.", "properties": {"barrier for holes": {"bar": "missed, with an error in a change of 0.63 eV, where 0.5 was allowed and predicting no change gives 1.03", "least_change_taken_as_resolved": "0.65 eV"}}, "failed": {"barrier for electrons": "an error in a change of 1.63 eV, against a bar of 0.50 and 1.60 for predicting no change"}}, "known_limit": "Against 12 measured cases on GaN and SiC, ten of this method's conduction edges were within about 0.8 eV, as often high as low. MgO's was about 3 eV too low, and that of an oxide of Al and Ti 1.5 eV too high. So a change in the barrier for electrons between insulators was no better than predicting none.", "caveats": ["By our own rule, a cell is partly crystallised if its cations' strongest Bragg peak is over half a perfect crystal's. Glassy ones have 0.15 to 0.4 of it, and some lie between.", "The hybrid's gaps of these glasses can miss those of real films by about 2 eV either way. Silica's is 9.9 eV against a measured 8.9 (Afanas'ev and Stesmans, 2000), and MgO's barriers on GaN are 2.3 eV for holes and 0.1 for electrons, against a measured 1.2 and 2.8 (Supardan and colleagues, 2019)."], "quench_ps": 13.8, "partly_crystallised": false, "strongest_bragg_peak_of_the_cations": 0.273, "barriers_ev": {"electrons": 1.104, "holes": 0.927}, "r2scan_gap_at_one_k_point_ev": 2.293, "largest_force_left_ev_angstrom": 0.497, "structure_from_learned_potential": {"lattice_angstrom": [[9.567, 5.524, 0.0], [-9.567, 5.524, 0.0], [0.0, 0.0, 46.955]], "sites_fractional": [["Ga", 0.0048, 0.505, 0.5987], ["Ga", 0.1709, 0.8361, 0.5972], ["Ga", 0.0, 0.0049, 0.5952], ["Ga", 0.1694, 0.3397, 0.5982], ["Ga", 0.3367, 0.6694, 0.5983], ["Ga", 0.3315, 0.1675, 0.5962], ["Ga", 0.5037, 0.5017, 0.5985], ["Ga", 0.6672, 0.8364, 0.5958], ["Ga", 0.501, 0.0059, 0.5984], ["Ga", 0.6709, 0.3393, 0.5978], ["Ga", 0.8357, 0.6731, 0.5965], ["Ga", 0.8337, 0.1739, 0.5979], ["N", 0.1701, 0.67, 0.5844], ["N", 0.3341, 0.0028, 0.5835], ["N", 0.1663, 0.1728, 0.5835], ["N", 0.3382, 0.5033, 0.5845], ["N", 0.5001, 0.8369, 0.5842], ["N", 0.5011, 0.3338, 0.5844], ["N", 0.6664, 0.6685, 0.5833], ["N", 0.8339, 0.0067, 0.5838], ["N", 0.6671, 0.1719, 0.5839], ["N", 0.8389, 0.5065, 0.5842], ["N", 0.0039, 0.838, 0.5836], ["N", 0.0031, 0.338, 0.5842], ["Ga", 0.167, 0.6667, 0.5425], ["Ga", 0.3338, 0.0002, 0.5421], ["Ga", 0.1668, 0.1681, 0.5419], ["Ga", 0.3342, 0.5005, 0.5427], ["Ga", 0.4994, 0.8337, 0.5425], ["Ga", 0.5006, 0.3336, 0.5424], ["Ga", 0.6661, 0.6664, 0.542], ["Ga", 0.8332, 0.0014, 0.542], ["Ga", 0.6665, 0.1672, 0.5425], ["Ga", 0.8345, 0.5006, 0.5424], ["Ga", 0.0007, 0.8335, 0.542], ["Ga", 0.0006, 0.334, 0.5426], ["N", 0.0, 0.5, 0.5286], ["N", 0.1667, 0.8333, 0.5286], ["N", 0.0, 0.0, 0.5286], ["N", 0.1667, 0.3333, 0.5286], ["N", 0.3333, 0.6667, 0.5286], ["N", 0.3333, 0.1667, 0.5286], ["N", 0.5, 0.5, 0.5286], ["N", 0.6667, 0.8333, 0.5286], ["N", 0.5, 0.0, 0.5286], ["N", 0.6667, 0.3333, 0.5286], ["N", 0.8333, 0.6667, 0.5286], ["N", 0.8333, 0.1667, 0.5286], ["Ga", 0.0, 0.5, 0.4869], ["Ga", 0.1667, 0.8333, 0.4869], ["Ga", 0.0, 0.0, 0.4869], ["Ga", 0.1667, 0.3333, 0.4869], ["Ga", 0.3333, 0.6667, 0.4869], ["Ga", 0.3333, 0.1667, 0.4869], ["Ga", 0.5, 0.5, 0.4869], ["Ga", 0.6667, 0.8333, 0.4869], ["Ga", 0.5, 0.0, 0.4869], ["Ga", 0.6667, 0.3333, 0.4869], ["Ga", 0.8333, 0.6667, 0.4869], ["Ga", 0.8333, 0.1667, 0.4869], ["N", 0.1667, 0.6667, 0.4733], ["N", 0.3333, 1.0, 0.4733], ["N", 0.1667, 0.1667, 0.4733], ["N", 0.3333, 0.5, 0.4733], ["N", 0.5, 0.8333, 0.4733], ["N", 0.5, 0.3333, 0.4733], ["N", 0.6667, 0.6667, 0.4733], ["N", 0.8333, 1.0, 0.4733], ["N", 0.6667, 0.1667, 0.4733], ["N", 0.8333, 0.5, 0.4733], ["N", 0.0, 0.8333, 0.4733], ["N", 1.0, 0.3333, 0.4733], ["Ga", 0.1667, 0.6667, 0.4316], ["Ga", 0.3333, 1.0, 0.4316], ["Ga", 0.1667, 0.1667, 0.4316], ["Ga", 0.3333, 0.5, 0.4316], ["Ga", 0.5, 0.8333, 0.4316], ["Ga", 0.5, 0.3333, 0.4316], ["Ga", 0.6667, 0.6667, 0.4316], ["Ga", 0.8333, 1.0, 0.4316], ["Ga", 0.6667, 0.1667, 0.4316], ["Ga", 0.8333, 0.5, 0.4316], ["Ga", 0.0, 0.8333, 0.4316], ["Ga", 1.0, 0.3333, 0.4316], ["N", 0.0, 0.5, 0.418], ["N", 0.1667, 0.8333, 0.418], ["N", 0.0, 0.0, 0.418], ["N", 0.1667, 0.3333, 0.418], ["N", 0.3333, 0.6667, 0.418], ["N", 0.3333, 0.1667, 0.418], ["N", 0.5, 0.5, 0.418], ["N", 0.6667, 0.8333, 0.418], ["N", 0.5, 0.0, 0.418], ["N", 0.6667, 0.3333, 0.418], ["N", 0.8333, 0.6667, 0.418], ["N", 0.8333, 0.1667, 0.418], ["Ga", 0.0, 0.5, 0.3763], ["Ga", 0.1667, 0.8333, 0.3763], ["Ga", 0.0, 0.0, 0.3763], ["Ga", 0.1667, 0.3333, 0.3763], ["Ga", 0.3333, 0.6667, 0.3763], ["Ga", 0.3333, 0.1667, 0.3763], ["Ga", 0.5, 0.5, 0.3763], ["Ga", 0.6667, 0.8333, 0.3763], ["Ga", 0.5, 0.0, 0.3763], ["Ga", 0.6667, 0.3333, 0.3763], ["Ga", 0.8333, 0.6667, 0.3763], ["Ga", 0.8333, 0.1667, 0.3763], ["N", 0.1667, 0.6667, 0.3627], ["N", 0.3333, 1.0, 0.3627], ["N", 0.1667, 0.1667, 0.3627], ["N", 0.3333, 0.5, 0.3627], ["N", 0.5, 0.8333, 0.3627], ["N", 0.5, 0.3333, 0.3627], ["N", 0.6667, 0.6667, 0.3627], ["N", 0.8333, 1.0, 0.3627], ["N", 0.6667, 0.1667, 0.3627], ["N", 0.8333, 0.5, 0.3627], ["N", 0.0, 0.8333, 0.3627], ["N", 1.0, 0.3333, 0.3627], ["H", 0.3333, 1.0, 0.3409], ["H", 0.1667, 0.1667, 0.3409], ["H", 0.3333, 0.5, 0.3409], ["H", 0.5, 0.8333, 0.3409], ["H", 0.6667, 0.6667, 0.3409], ["H", 0.6667, 0.1667, 0.3409], ["H", 0.8333, 0.5, 0.3409], ["H", 0.0, 0.8333, 0.3409], ["H", 1.0, 0.3333, 0.3409], ["Ga", 0.9988, 0.4991, 0.9965], ["Ga", 0.1709, 0.8329, 0.0004], ["Ga", 0.0051, 0.9972, 0.0005], ["Ga", 0.1645, 0.3313, 0.001], ["Ga", 0.3339, 0.6667, 0.9979], ["Ga", 0.3372, 0.1686, 0.0016], ["Ga", 0.5031, 0.5018, 0.0006], ["Ga", 0.6679, 0.8308, 0.0002], ["Ga", 0.5037, 0.9993, 0.0016], ["Ga", 0.6715, 0.3338, 0.003], ["Ga", 0.8355, 0.6668, 0.0002], ["Ga", 0.8341, 0.1643, 0.0016], ["N", 0.1667, 0.663, 0.0124], ["N", 0.3371, 0.0012, 0.0141], ["N", 0.1694, 0.1668, 0.0138], ["N", 0.3326, 0.4996, 0.0124], ["N", 0.4998, 0.8305, 0.0134], ["N", 0.5035, 0.3364, 0.0143], ["N", 0.6687, 0.6672, 0.0142], ["N", 0.8364, 0.9969, 0.0134], ["N", 0.6691, 0.1643, 0.0149], ["N", 0.8377, 0.501, 0.014], ["N", 0.005, 0.8331, 0.0135], ["N", 0.9985, 0.3337, 0.0133], ["Ga", 0.1664, 0.6653, 0.0544], ["Ga", 0.3336, 0.9998, 0.0556], ["Ga", 0.1669, 0.1667, 0.0555], ["Ga", 0.3333, 0.5006, 0.0548], ["Ga", 0.4996, 0.8322, 0.0552], ["Ga", 0.5005, 0.3342, 0.0558], ["Ga", 0.6673, 0.6669, 0.0555], ["Ga", 0.8336, 0.9992, 0.0553], ["Ga", 0.667, 0.1661, 0.0562], ["Ga", 0.8353, 0.5009, 0.0553], ["Ga", 0.0007, 0.8332, 0.0553], ["Ga", 0.9997, 0.3345, 0.0551], ["N", 0.0, 0.5, 0.0689], ["N", 0.1667, 0.8333, 0.0689], ["N", 0.0, 0.0, 0.0689], ["N", 0.1667, 0.3333, 0.0689], ["N", 0.3333, 0.6667, 0.0689], ["N", 0.3333, 0.1667, 0.0689], ["N", 0.5, 0.5, 0.0689], ["N", 0.6667, 0.8333, 0.0689], ["N", 0.5, 0.0, 0.0689], ["N", 0.6667, 0.3333, 0.0689], ["N", 0.8333, 0.6667, 0.0689], ["N", 0.8333, 0.1667, 0.0689], ["Ga", 0.0, 0.5, 0.1106], ["Ga", 0.1667, 0.8333, 0.1106], ["Ga", 0.0, 0.0, 0.1106], ["Ga", 0.1667, 0.3333, 0.1106], ["Ga", 0.3333, 0.6667, 0.1106], ["Ga", 0.3333, 0.1667, 0.1106], ["Ga", 0.5, 0.5, 0.1106], ["Ga", 0.6667, 0.8333, 0.1106], ["Ga", 0.5, 0.0, 0.1106], ["Ga", 0.6667, 0.3333, 0.1106], ["Ga", 0.8333, 0.6667, 0.1106], ["Ga", 0.8333, 0.1667, 0.1106], ["N", 0.1667, 0.6667, 0.1243], ["N", 0.3333, 1.0, 0.1243], ["N", 0.1667, 0.1667, 0.1243], ["N", 0.3333, 0.5, 0.1243], ["N", 0.5, 0.8333, 0.1243], ["N", 0.5, 0.3333, 0.1243], ["N", 0.6667, 0.6667, 0.1243], ["N", 0.8333, 1.0, 0.1243], ["N", 0.6667, 0.1667, 0.1243], ["N", 0.8333, 0.5, 0.1243], ["N", 0.0, 0.8333, 0.1243], ["N", 1.0, 0.3333, 0.1243], ["Ga", 0.1667, 0.6667, 0.1659], ["Ga", 0.3333, 1.0, 0.1659], ["Ga", 0.1667, 0.1667, 0.1659], ["Ga", 0.3333, 0.5, 0.1659], ["Ga", 0.5, 0.8333, 0.1659], ["Ga", 0.5, 0.3333, 0.1659], ["Ga", 0.6667, 0.6667, 0.1659], ["Ga", 0.8333, 1.0, 0.1659], ["Ga", 0.6667, 0.1667, 0.1659], ["Ga", 0.8333, 0.5, 0.1659], ["Ga", 0.0, 0.8333, 0.1659], ["Ga", 1.0, 0.3333, 0.1659], ["N", 0.0, 0.5, 0.1796], ["N", 0.1667, 0.8333, 0.1796], ["N", 0.0, 0.0, 0.1796], ["N", 0.1667, 0.3333, 0.1796], ["N", 0.3333, 0.6667, 0.1796], ["N", 0.3333, 0.1667, 0.1796], ["N", 0.5, 0.5, 0.1796], ["N", 0.6667, 0.8333, 0.1796], ["N", 0.5, 0.0, 0.1796], ["N", 0.6667, 0.3333, 0.1796], ["N", 0.8333, 0.6667, 0.1796], ["N", 0.8333, 0.1667, 0.1796], ["Ga", 0.0, 0.5, 0.2212], ["Ga", 0.1667, 0.8333, 0.2212], ["Ga", 0.0, 0.0, 0.2212], ["Ga", 0.1667, 0.3333, 0.2212], ["Ga", 0.3333, 0.6667, 0.2212], ["Ga", 0.3333, 0.1667, 0.2212], ["Ga", 0.5, 0.5, 0.2212], ["Ga", 0.6667, 0.8333, 0.2212], ["Ga", 0.5, 0.0, 0.2212], ["Ga", 0.6667, 0.3333, 0.2212], ["Ga", 0.8333, 0.6667, 0.2212], ["Ga", 0.8333, 0.1667, 0.2212], ["N", 0.1667, 0.6667, 0.2349], ["N", 0.3333, 1.0, 0.2349], ["N", 0.1667, 0.1667, 0.2349], ["N", 0.3333, 0.5, 0.2349], ["N", 0.5, 0.8333, 0.2349], ["N", 0.5, 0.3333, 0.2349], ["N", 0.6667, 0.6667, 0.2349], ["N", 0.8333, 1.0, 0.2349], ["N", 0.6667, 0.1667, 0.2349], ["N", 0.8333, 0.5, 0.2349], ["N", 0.0, 0.8333, 0.2349], ["N", 1.0, 0.3333, 0.2349], ["H", 0.3333, 1.0, 0.2566], ["H", 0.1667, 0.1667, 0.2566], ["H", 0.3333, 0.5, 0.2566], ["H", 0.5, 0.8333, 0.2566], ["H", 0.6667, 0.6667, 0.2566], ["H", 0.6667, 0.1667, 0.2566], ["H", 0.8333, 0.5, 0.2566], ["H", 0.0, 0.8333, 0.2566], ["H", 1.0, 0.3333, 0.2566], ["O", 0.9791, 0.5574, 0.8192], ["O", 0.5268, 0.0137, 0.9612], ["Nb", 0.5134, 0.1876, 0.942], ["Nb", 0.9947, 0.14, 0.9417], ["La", 0.3496, 0.3202, 0.6726], ["La", 0.5045, 0.1655, 0.8725], ["O", 0.8347, 0.665, 0.9621], ["La", 0.706, 0.4351, 0.7305], ["O", 0.9864, 0.4464, 0.8844], ["O", 0.9876, 0.3199, 0.7708], ["O", 0.2782, 0.7018, 0.6891], ["Nb", 0.6955, 0.5356, 0.6611], ["O", 0.3948, 0.021, 0.9161], ["O", 0.5117, 0.5313, 0.9613], ["O", 0.8799, 0.6283, 0.8792], ["O", 0.0227, 0.5024, 0.6383], ["O", 0.8586, 0.9878, 0.844], ["O", 0.0306, 0.015, 0.9603], ["O", 0.9485, 0.0326, 0.7421], ["O", 0.6713, 0.6719, 0.9108], ["Nb", 0.4853, 0.7499, 0.7872], ["O", 0.8263, 0.0037, 0.9147], ["O", 0.7348, 0.3334, 0.8598], ["O", 0.6502, 0.9502, 0.7864], ["O", 0.4266, 0.0809, 0.8257], ["O", 0.5627, 0.426, 0.7745], ["O", 0.8208, 0.6923, 0.6355], ["O", 0.5155, 0.8358, 0.9171], ["O", 0.9503, 0.3166, 0.8267], ["O", 0.4976, 0.0066, 0.6368], ["La", 0.7742, 0.7548, 0.8582], ["O", 0.531, 0.5889, 0.8522], ["O", 0.0733, 0.6803, 0.7294], ["La", 0.8123, 0.5225, 0.9306], ["O", 0.0587, 0.2375, 0.9077], ["O", 0.1893, 0.3682, 0.638], ["La", 0.3598, 0.1722, 0.787], ["O", 0.2099, 0.4004, 0.8566], ["O", 0.8287, 0.2107, 0.6362], ["O", 0.9843, 0.8621, 0.6811], ["O", 0.5737, 0.3212, 0.9144], ["O", 0.3806, 0.5312, 0.9078], ["O", 0.4, 0.3503, 0.8215], ["Nb", 0.1871, 0.5093, 0.662], ["Nb", 0.9725, 0.7093, 0.7904], ["Nb", 0.5628, 0.5171, 0.8076], ["O", 0.9934, 0.4945, 0.9571], ["O", 0.3125, 0.936, 0.7242], ["O", 0.1241, 0.3059, 0.9617], ["O", 0.3889, 0.5545, 0.7947], ["O", 0.1784, 0.8503, 0.6374], ["O", 0.8073, 0.9933, 0.6832], ["O", 0.463, 0.0296, 0.7734], ["O", 0.2136, 0.8442, 0.9619], ["O", 0.9428, 0.8071, 0.8193], ["La", 0.8853, 0.9628, 0.7918], ["O", 0.7006, 0.6995, 0.6817], ["O", 0.7067, 0.3842, 0.6368], ["Nb", 0.8769, 0.3621, 0.7928], ["O", 0.6294, 0.0475, 0.8494], ["O", 0.8318, 0.1323, 0.9612], ["Nb", 0.6721, 0.998, 0.9328], ["O", 0.377, 0.726, 0.7536], ["Nb", 0.8977, 0.4982, 0.8575], ["La", 0.8724, 0.1674, 0.7198], ["Nb", 0.5602, 0.0305, 0.8133], ["La", 0.5177, 0.878, 0.667], ["Nb", 0.2569, 0.7496, 0.7258], ["O", 0.7203, 0.5442, 0.8266], ["O", 0.6746, 0.3145, 0.9639], ["Nb", 0.5348, 0.0889, 0.7371], ["O", 0.5784, 0.975, 0.715], ["O", 0.2856, 0.1456, 0.6349], ["La", 0.8719, 0.1713, 0.8684], ["O", 0.5683, 0.4339, 0.6915], ["O", 0.3724, 0.1866, 0.9625], ["O", 0.7218, 0.2361, 0.6902], ["O", 0.8704, 0.5084, 0.7715], ["O", 0.6745, 0.1391, 0.9116], ["O", 0.8818, 0.7605, 0.7631], ["O", 0.8305, 0.514, 0.6823], ["Nb", 0.8408, 0.3452, 0.6621], ["O", 0.7224, 0.2319, 0.7464], ["Nb", 0.3276, 0.8363, 0.9345], ["Nb", 0.8208, 0.8631, 0.6621], ["O", 0.2242, 0.0791, 0.6891], ["La", 0.1459, 0.4833, 0.9236], ["Nb", 0.3787, 0.4417, 0.8714], ["O", 0.4792, 0.2209, 0.7319], ["Nb", 0.1468, 0.9801, 0.6554], ["O", 0.6458, 0.723, 0.7991], ["O", 0.5228, 0.4819, 0.6375], ["O", 0.2093, 0.716, 0.9092], ["O", 0.4222, 0.8184, 0.8152], ["O", 0.3421, 0.6792, 0.9573], ["O", 0.1444, 0.8389, 0.7784], ["La", 0.175, 0.3533, 0.8075], ["O", 0.3321, 0.657, 0.638], ["O", 0.696, 0.2232, 0.8021], ["O", 0.3758, 0.2797, 0.8781], ["O", 0.1411, 0.1437, 0.7922], ["La", 0.0628, 0.9124, 0.7291], ["O", 0.2716, 0.4606, 0.6898], ["O", 0.003, 0.3771, 0.6849], ["Nb", 0.5386, 0.6627, 0.9341], ["O", 0.6506, 0.8288, 0.9604], ["O", 0.6814, 0.8498, 0.6351], ["O", 0.9956, 0.9936, 0.6356]]}, "structure_after_r2scan": {"lattice_angstrom": [[9.567, 5.524, 0.0], [-9.567, 5.524, 0.0], [0.0, 0.0, 46.955]], "sites_fractional": [["Ga", 0.0037, 0.5015, 0.5992], ["Ga", 0.1698, 0.8333, 0.5974], ["Ga", 0.998, 0.0019, 0.5958], ["Ga", 0.1694, 0.3374, 0.5984], ["Ga", 0.3356, 0.6662, 0.5979], ["Ga", 0.3296, 0.1637, 0.5964], ["Ga", 0.503, 0.4978, 0.5983], ["Ga", 0.6655, 0.8328, 0.5957], ["Ga", 0.5004, 0.0034, 0.5983], ["Ga", 0.6702, 0.3352, 0.5978], ["Ga", 0.8343, 0.6694, 0.5966], ["Ga", 0.8333, 0.1707, 0.5979], ["N", 0.1688, 0.667, 0.5845], ["N", 0.333, 0.9999, 0.5834], ["N", 0.1646, 0.1697, 0.5836], ["N", 0.3381, 0.5007, 0.5843], ["N", 0.4992, 0.8344, 0.584], ["N", 0.5002, 0.3297, 0.5843], ["N", 0.6656, 0.6654, 0.5832], ["N", 0.8322, 0.0031, 0.5838], ["N", 0.6673, 0.1691, 0.5838], ["N", 0.8382, 0.5034, 0.5843], ["N", 0.0025, 0.8356, 0.5838], ["N", 0.0028, 0.3355, 0.5843], ["Ga", 0.1667, 0.6664, 0.5427], ["Ga", 0.3336, 0.9999, 0.5422], ["Ga", 0.1665, 0.1679, 0.5422], ["Ga", 0.3342, 0.5001, 0.5427], ["Ga", 0.4993, 0.8335, 0.5425], ["Ga", 0.5003, 0.3329, 0.5425], ["Ga", 0.666, 0.6659, 0.542], ["Ga", 0.8332, 0.001, 0.5421], ["Ga", 0.6665, 0.1669, 0.5425], ["Ga", 0.8345, 0.5003, 0.5426], ["Ga", 0.0006, 0.8333, 0.5422], ["Ga", 0.0007, 0.3339, 0.5428], ["N", 0.0, 0.5, 0.5286], ["N", 0.1667, 0.8333, 0.5286], ["N", 0.0, 0.0, 0.5286], ["N", 0.1667, 0.3333, 0.5286], ["N", 0.3333, 0.6667, 0.5286], ["N", 0.3333, 0.1667, 0.5286], ["N", 0.5, 0.5, 0.5286], ["N", 0.6667, 0.8333, 0.5286], ["N", 0.5, 0.0, 0.5286], ["N", 0.6667, 0.3333, 0.5286], ["N", 0.8333, 0.6667, 0.5286], ["N", 0.8333, 0.1667, 0.5286], ["Ga", 0.0, 0.5, 0.4869], ["Ga", 0.1667, 0.8333, 0.4869], ["Ga", 0.0, 0.0, 0.4869], ["Ga", 0.1667, 0.3333, 0.4869], ["Ga", 0.3333, 0.6667, 0.4869], ["Ga", 0.3333, 0.1667, 0.4869], ["Ga", 0.5, 0.5, 0.4869], ["Ga", 0.6667, 0.8333, 0.4869], ["Ga", 0.5, 0.0, 0.4869], ["Ga", 0.6667, 0.3333, 0.4869], ["Ga", 0.8333, 0.6667, 0.4869], ["Ga", 0.8333, 0.1667, 0.4869], ["N", 0.1667, 0.6667, 0.4733], ["N", 0.3333, 1.0, 0.4733], ["N", 0.1667, 0.1667, 0.4733], ["N", 0.3333, 0.5, 0.4733], ["N", 0.5, 0.8333, 0.4733], ["N", 0.5, 0.3333, 0.4733], ["N", 0.6667, 0.6667, 0.4733], ["N", 0.8333, 1.0, 0.4733], ["N", 0.6667, 0.1667, 0.4733], ["N", 0.8333, 0.5, 0.4733], ["N", 0.0, 0.8333, 0.4733], ["N", 1.0, 0.3333, 0.4733], ["Ga", 0.1667, 0.6667, 0.4316], ["Ga", 0.3333, 1.0, 0.4316], ["Ga", 0.1667, 0.1667, 0.4316], ["Ga", 0.3333, 0.5, 0.4316], ["Ga", 0.5, 0.8333, 0.4316], ["Ga", 0.5, 0.3333, 0.4316], ["Ga", 0.6667, 0.6667, 0.4316], ["Ga", 0.8333, 1.0, 0.4316], ["Ga", 0.6667, 0.1667, 0.4316], ["Ga", 0.8333, 0.5, 0.4316], ["Ga", 0.0, 0.8333, 0.4316], ["Ga", 1.0, 0.3333, 0.4316], ["N", 0.0, 0.5, 0.418], ["N", 0.1667, 0.8333, 0.418], ["N", 0.0, 0.0, 0.418], ["N", 0.1667, 0.3333, 0.418], ["N", 0.3333, 0.6667, 0.418], ["N", 0.3333, 0.1667, 0.418], ["N", 0.5, 0.5, 0.418], ["N", 0.6667, 0.8333, 0.418], ["N", 0.5, 0.0, 0.418], ["N", 0.6667, 0.3333, 0.418], ["N", 0.8333, 0.6667, 0.418], ["N", 0.8333, 0.1667, 0.418], ["Ga", 0.0, 0.5, 0.3763], ["Ga", 0.1667, 0.8333, 0.3763], ["Ga", 0.0, 0.0, 0.3763], ["Ga", 0.1667, 0.3333, 0.3763], ["Ga", 0.3333, 0.6667, 0.3763], ["Ga", 0.3333, 0.1667, 0.3763], ["Ga", 0.5, 0.5, 0.3763], ["Ga", 0.6667, 0.8333, 0.3763], ["Ga", 0.5, 0.0, 0.3763], ["Ga", 0.6667, 0.3333, 0.3763], ["Ga", 0.8333, 0.6667, 0.3763], ["Ga", 0.8333, 0.1667, 0.3763], ["N", 0.1667, 0.6667, 0.3627], ["N", 0.3333, 1.0, 0.3627], ["N", 0.1667, 0.1667, 0.3627], ["N", 0.3333, 0.5, 0.3627], ["N", 0.5, 0.8333, 0.3627], ["N", 0.5, 0.3333, 0.3627], ["N", 0.6667, 0.6667, 0.3627], ["N", 0.8333, 1.0, 0.3627], ["N", 0.6667, 0.1667, 0.3627], ["N", 0.8333, 0.5, 0.3627], ["N", 0.0, 0.8333, 0.3627], ["N", 1.0, 0.3333, 0.3627], ["H", 0.3333, 1.0, 0.3409], ["H", 0.1667, 0.1667, 0.3409], ["H", 0.3333, 0.5, 0.3409], ["H", 0.5, 0.8333, 0.3409], ["H", 0.6667, 0.6667, 0.3409], ["H", 0.6667, 0.1667, 0.3409], ["H", 0.8333, 0.5, 0.3409], ["H", 0.0, 0.8333, 0.3409], ["H", 1.0, 0.3333, 0.3409], ["Ga", 0.9938, 0.4977, 0.9966], ["Ga", 0.1676, 0.8314, 0.0004], ["Ga", 0.0017, 0.9957, 0.9999], ["Ga", 0.1599, 0.3293, 0.0003], ["Ga", 0.3293, 0.6643, 0.9977], ["Ga", 0.3336, 0.1667, 0.0014], ["Ga", 0.4993, 0.5005, 0.0004], ["Ga", 0.6633, 0.8285, 0.9996], ["Ga", 0.499, 0.9969, 0.0016], ["Ga", 0.6674, 0.3323, 0.0025], ["Ga", 0.8313, 0.666, 0.9996], ["Ga", 0.8306, 0.1626, 0.0012], ["N", 0.1631, 0.6613, 0.0126], ["N", 0.3337, 0.9997, 0.0143], ["N", 0.166, 0.1656, 0.0136], ["N", 0.3285, 0.4974, 0.0124], ["N", 0.496, 0.8285, 0.0134], ["N", 0.5001, 0.3351, 0.0142], ["N", 0.6649, 0.6661, 0.0141], ["N", 0.8329, 0.995, 0.0132], ["N", 0.6659, 0.1632, 0.0146], ["N", 0.8331, 0.5, 0.0138], ["N", 0.0015, 0.8318, 0.0134], ["N", 0.9947, 0.3322, 0.0134], ["Ga", 0.166, 0.6651, 0.0544], ["Ga", 0.3332, 0.9998, 0.0556], ["Ga", 0.1665, 0.1667, 0.0553], ["Ga", 0.3326, 0.5002, 0.0546], ["Ga", 0.4991, 0.832, 0.055], ["Ga", 0.5001, 0.3341, 0.0556], ["Ga", 0.6668, 0.6669, 0.0553], ["Ga", 0.8331, 0.9988, 0.055], ["Ga", 0.6668, 0.1661, 0.0559], ["Ga", 0.8346, 0.5007, 0.055], ["Ga", 0.0002, 0.833, 0.0551], ["Ga", 0.9992, 0.3342, 0.0549], ["N", 0.0, 0.5, 0.0689], ["N", 0.1667, 0.8333, 0.0689], ["N", 0.0, 0.0, 0.0689], ["N", 0.1667, 0.3333, 0.0689], ["N", 0.3333, 0.6667, 0.0689], ["N", 0.3333, 0.1667, 0.0689], ["N", 0.5, 0.5, 0.0689], ["N", 0.6667, 0.8333, 0.0689], ["N", 0.5, 0.0, 0.0689], ["N", 0.6667, 0.3333, 0.0689], ["N", 0.8333, 0.6667, 0.0689], ["N", 0.8333, 0.1667, 0.0689], ["Ga", 0.0, 0.5, 0.1106], ["Ga", 0.1667, 0.8333, 0.1106], ["Ga", 0.0, 0.0, 0.1106], ["Ga", 0.1667, 0.3333, 0.1106], ["Ga", 0.3333, 0.6667, 0.1106], ["Ga", 0.3333, 0.1667, 0.1106], ["Ga", 0.5, 0.5, 0.1106], ["Ga", 0.6667, 0.8333, 0.1106], ["Ga", 0.5, 0.0, 0.1106], ["Ga", 0.6667, 0.3333, 0.1106], ["Ga", 0.8333, 0.6667, 0.1106], ["Ga", 0.8333, 0.1667, 0.1106], ["N", 0.1667, 0.6667, 0.1243], ["N", 0.3333, 1.0, 0.1243], ["N", 0.1667, 0.1667, 0.1243], ["N", 0.3333, 0.5, 0.1243], ["N", 0.5, 0.8333, 0.1243], ["N", 0.5, 0.3333, 0.1243], ["N", 0.6667, 0.6667, 0.1243], ["N", 0.8333, 1.0, 0.1243], ["N", 0.6667, 0.1667, 0.1243], ["N", 0.8333, 0.5, 0.1243], ["N", 0.0, 0.8333, 0.1243], ["N", 1.0, 0.3333, 0.1243], ["Ga", 0.1667, 0.6667, 0.1659], ["Ga", 0.3333, 1.0, 0.1659], ["Ga", 0.1667, 0.1667, 0.1659], ["Ga", 0.3333, 0.5, 0.1659], ["Ga", 0.5, 0.8333, 0.1659], ["Ga", 0.5, 0.3333, 0.1659], ["Ga", 0.6667, 0.6667, 0.1659], ["Ga", 0.8333, 1.0, 0.1659], ["Ga", 0.6667, 0.1667, 0.1659], ["Ga", 0.8333, 0.5, 0.1659], ["Ga", 0.0, 0.8333, 0.1659], ["Ga", 1.0, 0.3333, 0.1659], ["N", 0.0, 0.5, 0.1796], ["N", 0.1667, 0.8333, 0.1796], ["N", 0.0, 0.0, 0.1796], ["N", 0.1667, 0.3333, 0.1796], ["N", 0.3333, 0.6667, 0.1796], ["N", 0.3333, 0.1667, 0.1796], ["N", 0.5, 0.5, 0.1796], ["N", 0.6667, 0.8333, 0.1796], ["N", 0.5, 0.0, 0.1796], ["N", 0.6667, 0.3333, 0.1796], ["N", 0.8333, 0.6667, 0.1796], ["N", 0.8333, 0.1667, 0.1796], ["Ga", 0.0, 0.5, 0.2212], ["Ga", 0.1667, 0.8333, 0.2212], ["Ga", 0.0, 0.0, 0.2212], ["Ga", 0.1667, 0.3333, 0.2212], ["Ga", 0.3333, 0.6667, 0.2212], ["Ga", 0.3333, 0.1667, 0.2212], ["Ga", 0.5, 0.5, 0.2212], ["Ga", 0.6667, 0.8333, 0.2212], ["Ga", 0.5, 0.0, 0.2212], ["Ga", 0.6667, 0.3333, 0.2212], ["Ga", 0.8333, 0.6667, 0.2212], ["Ga", 0.8333, 0.1667, 0.2212], ["N", 0.1667, 0.6667, 0.2349], ["N", 0.3333, 1.0, 0.2349], ["N", 0.1667, 0.1667, 0.2349], ["N", 0.3333, 0.5, 0.2349], ["N", 0.5, 0.8333, 0.2349], ["N", 0.5, 0.3333, 0.2349], ["N", 0.6667, 0.6667, 0.2349], ["N", 0.8333, 1.0, 0.2349], ["N", 0.6667, 0.1667, 0.2349], ["N", 0.8333, 0.5, 0.2349], ["N", 0.0, 0.8333, 0.2349], ["N", 1.0, 0.3333, 0.2349], ["H", 0.3333, 1.0, 0.2566], ["H", 0.1667, 0.1667, 0.2566], ["H", 0.3333, 0.5, 0.2566], ["H", 0.5, 0.8333, 0.2566], ["H", 0.6667, 0.6667, 0.2566], ["H", 0.6667, 0.1667, 0.2566], ["H", 0.8333, 0.5, 0.2566], ["H", 0.0, 0.8333, 0.2566], ["H", 1.0, 0.3333, 0.2566], ["O", 0.9482, 0.5025, 0.8188], ["O", 0.5139, 0.0057, 0.9617], ["Nb", 0.5039, 0.1812, 0.9411], ["Nb", 0.9852, 0.1329, 0.9411], ["La", 0.3439, 0.3101, 0.6721], ["La", 0.492, 0.1463, 0.8718], ["O", 0.8233, 0.6649, 0.9617], ["La", 0.7023, 0.4035, 0.7288], ["O", 0.9804, 0.4363, 0.8827], ["O", 0.981, 0.2802, 0.7674], ["O", 0.2672, 0.6952, 0.688], ["Nb", 0.6914, 0.5187, 0.6605], ["O", 0.3789, 0.0123, 0.9158], ["O", 0.5016, 0.5268, 0.9614], ["O", 0.8337, 0.5823, 0.8784], ["O", 0.0213, 0.4942, 0.6386], ["O", 0.8233, 0.9333, 0.8434], ["O", 0.0234, 0.0101, 0.96], ["O", 0.9321, 0.9925, 0.7413], ["O", 0.6459, 0.6612, 0.9097], ["Nb", 0.4575, 0.6961, 0.789], ["O", 0.8162, 0.0013, 0.9149], ["O", 0.7282, 0.2811, 0.8607], ["O", 0.6163, 0.8941, 0.7876], ["O", 0.3914, 0.0071, 0.8312], ["O", 0.5765, 0.428, 0.7681], ["O", 0.8146, 0.6791, 0.6354], ["O", 0.5004, 0.8292, 0.9174], ["O", 0.9289, 0.2555, 0.8216], ["O", 0.4972, 0.0056, 0.6365], ["La", 0.7215, 0.6977, 0.8557], ["O", 0.4766, 0.5169, 0.8508], ["O", 0.0711, 0.6458, 0.7301], ["La", 0.7915, 0.5176, 0.9303], ["O", 0.058, 0.2282, 0.9075], ["O", 0.1924, 0.3662, 0.6379], ["La", 0.2677, 0.034, 0.7948], ["O", 0.172, 0.3453, 0.854], ["O", 0.8305, 0.1994, 0.6364], ["O", 0.9743, 0.845, 0.6798], ["O", 0.5538, 0.3131, 0.9134], ["O", 0.3543, 0.5121, 0.9089], ["O", 0.3714, 0.2707, 0.8104], ["Nb", 0.1896, 0.5085, 0.6624], ["Nb", 0.9427, 0.6502, 0.7913], ["Nb", 0.5314, 0.4515, 0.8037], ["O", 0.9782, 0.49, 0.9575], ["O", 0.2739, 0.9118, 0.7321], ["O", 0.1114, 0.3007, 0.9616], ["O", 0.3664, 0.4974, 0.7924], ["O", 0.1734, 0.8439, 0.6373], ["O", 0.7844, 0.9691, 0.6848], ["O", 0.4431, 0.9891, 0.7773], ["O", 0.2039, 0.8381, 0.9621], ["O", 0.9023, 0.7409, 0.8197], ["La", 0.8446, 0.9, 0.7912], ["O", 0.6955, 0.6807, 0.682], ["O", 0.7069, 0.3699, 0.6368], ["Nb", 0.847, 0.2965, 0.7893], ["O", 0.6119, 0.0007, 0.8525], ["O", 0.8228, 0.1277, 0.9613], ["Nb", 0.6611, 0.9907, 0.9337], ["O", 0.3566, 0.6891, 0.7552], ["Nb", 0.8691, 0.4607, 0.8569], ["La", 0.8944, 0.1575, 0.7203], ["Nb", 0.5351, 0.9729, 0.8172], ["La", 0.5064, 0.8675, 0.6662], ["Nb", 0.257, 0.7368, 0.7269], ["O", 0.6764, 0.4699, 0.8267], ["O", 0.6626, 0.312, 0.9634], ["Nb", 0.5257, 0.0537, 0.7416], ["O", 0.506, 0.9182, 0.7158], ["O", 0.2769, 0.1364, 0.6346], ["La", 0.8657, 0.1347, 0.8657], ["O", 0.5636, 0.4128, 0.6903], ["O", 0.3628, 0.1772, 0.9626], ["O", 0.7359, 0.2204, 0.6925], ["O", 0.8485, 0.4538, 0.7712], ["O", 0.6529, 0.1326, 0.9148], ["O", 0.8633, 0.7078, 0.7618], ["O", 0.8284, 0.4973, 0.6819], ["Nb", 0.8437, 0.332, 0.6629], ["O", 0.7216, 0.1802, 0.7506], ["Nb", 0.3169, 0.8309, 0.9342], ["Nb", 0.8084, 0.8466, 0.6626], ["O", 0.209, 0.0694, 0.689], ["La", 0.1243, 0.4754, 0.924], ["Nb", 0.3328, 0.3971, 0.8739], ["O", 0.4912, 0.1886, 0.7295], ["Nb", 0.137, 0.9712, 0.6553], ["O", 0.6174, 0.6695, 0.8023], ["O", 0.5212, 0.4697, 0.637], ["O", 0.1962, 0.7091, 0.9094], ["O", 0.3957, 0.7593, 0.8182], ["O", 0.3304, 0.67, 0.9572], ["O", 0.1223, 0.7824, 0.7841], ["La", 0.1528, 0.2953, 0.8043], ["O", 0.3319, 0.6549, 0.6373], ["O", 0.6693, 0.1631, 0.8045], ["O", 0.3433, 0.2393, 0.8752], ["O", 0.0815, 0.0676, 0.7957], ["La", 0.033, 0.8622, 0.7279], ["O", 0.2797, 0.4617, 0.6893], ["O", 0.0091, 0.3647, 0.6844], ["Nb", 0.5143, 0.6511, 0.9337], ["O", 0.6373, 0.8222, 0.9602], ["O", 0.6737, 0.836, 0.635], ["O", 0.985, 0.9848, 0.636]]}, "definitions": "The barrier for holes is the channel's valence edge less the insulator's, and that for electrons is the insulator's conduction edge less the channel's. By our own rule, the glass's valence edge passes over one filled level for every 20 anions, which in oxides usually puts it 0.2 to 0.7 eV under the highest, and with nitrogen can put it further. Its conduction edge passes over up to as many empty levels that are spread over fewer than ten atoms.", "run_times": ["r²SCAN and HSE06 on the channel's crystal (4 atoms): 11 s on 16 vCPUs (Intel Xeon).", "melt, quench and vibrations of the glass with PET-MAD, 6 runs (93 atoms): 1,845 to 2,363 s each on 4 vCPUs (AMD EPYC).", "r²SCAN relaxation of the glass in the DFT code, 6 runs (93 atoms): 279 to 1,120 s each on 16 vCPUs (Intel Xeon).", "levels of the glass in the DFT code, once with HSE06 and twice with dielectric-dependent PBE0, 6 runs (93 atoms): 301 to 709 s each on 16 vCPUs (Intel Xeon).", "melt and quench of the insulator on the channel with PET-MAD, 10 runs (276 atoms): 836 to 1,440 s each on 16 vCPUs (AMD EPYC, Intel Xeon).", "r²SCAN relaxation of the stack in the DFT code, 10 runs (366 atoms): 447 to 1,563 s each on 16 vCPUs (AMD EPYC, Intel Xeon)."]}